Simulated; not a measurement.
{"formula": "K2MgWO2(PO4)2", "space_group": "P4_12_12", "property": "orbital make-up of the electronic states", "method": {"name": "r²SCAN, with Löwdin's projections of the states", "program": "our DFT code", "known_error": "In our tests on 61 crystals, our DFT code and VASP agreed within 0.05 eV on a centre and 1 point on a share nine times in ten, but another choice of orbitals often changes a share by 10 to 60% of itself, and typically moves a centre by 0.1 eV, or by 0.3 for an early metal's d and 0.7 for a metal's p."}, "notes": ["Our DFT code projects the states on free atoms' orbitals, made orthogonal by Löwdin's method, and our own script averages over energy, so counts and shares are approximate.", "A shell's centre is the mean energy of the middle 80% of its filled states, over all its element's atoms, and its marks are the means around their 10% and 90% points. Its count includes its share of the bonds, so a formally empty shell has one too.", "What a shell has below the lowest energy that is counted, as in the 2s bands of N, O and F, is left out, so its count can be short.", "Energies are from the valence-band top, and states are counted down to −12 eV, or −17 for K 3p. A shell may have gaps between its marks, so its centre is a mean and needn't be a level. Weight in a distant band can pull a mark far out, and the centre too.", "The shares of the highest filled and the lowest empty state are means over any states that are degenerate with them. Those within 0.3 eV can differ, since a flatter band nearby can outweigh that state.", "The rest of the states lies in shells that aren't named, such as most elements' outer s, or in no orbital, as between the atoms. Most metals' empty p shells aren't projected on, so their neighbours' counts and shares take in part of that weight.", "These states are calculated without spin–orbit coupling, which would split W 5d.", "The remaining notes are on the crystal's structure and ground state.", "In a wide-gap oxide of Ti, V, Nb, Ta, Mo or W, the gap in r²SCAN is typically 0 to 15% below the measured edge of absorption, by our tests."], "values": {"filled_shells": {"K 3p": {"electrons_per_atom": 6.0, "centre_eV": -11.16, "lower_mark_eV": -11.3, "upper_mark_eV": -11.1}, "W 5d": {"electrons_per_atom": 3.1, "centre_eV": -4.3, "lower_mark_eV": -6.9, "upper_mark_eV": -2.1}, "P 3p": {"electrons_per_atom": 1.0, "centre_eV": -4.74, "lower_mark_eV": -6.4, "upper_mark_eV": -2.2}, "O 2p": {"electrons_per_atom": 5.0, "centre_eV": -2.48, "lower_mark_eV": -5.9, "upper_mark_eV": -0.4}}, "shares_within_0.3_eV_of_the_valence_band_top_percent": {"O 2p": 98, "the rest": 2}, "shares_within_0.3_eV_of_the_conduction_band_bottom_percent": {"W 5d": 63, "O 2p": 29, "P 3p": 1, "the rest": 7}, "shares_of_the_highest_filled_state_percent": {"O 2p": 98, "the rest": 1}, "shares_of_the_lowest_empty_state_percent": {"W 5d": 64, "O 2p": 27, "P 3p": 1, "the rest": 7}}, "structure": {"cell": {"a": 9.192, "c": 10.761}, "sites": [["K", "8b", 0.0009, 0.2869, 0.0427], ["Mg", "4a", 0.3632, 0.3632, 0], ["W", "4a", 0.8879, 0.8879, 0], ["P", "8b", 0.1708, 0.3235, 0.747], ["O", "8b", 0.0023, 0.9549, 0.1183], ["O", "8b", 0.0085, 0.3142, 0.7674], ["O", "8b", 0.0132, 0.7166, 0.9728], ["O", "8b", 0.2206, 0.2421, 0.6281], ["O", "8b", 0.2356, 0.7565, 0.1071]], "relaxed_in": "r²SCAN", "starting_structure": "a calculated one from the Materials Cloud three-dimensional crystals database, as copied in the data set Massive Atomic Diversity"}, "ground_state": {"method": "r²SCAN", "program": "our DFT code", "energy_above_hull_meV_per_atom": 0, "magnetic_order": "none"}, "notes_on_the_results": {"notes": ["The highest energy at which K 3p holds most of the states is −11.05 eV, and the next band begins 2.50 eV above that."]}, "run_times": {"this_property": ["Our DFT code, r²SCAN single point with density of states (64 atoms, 3×3×3 k-mesh, 6×6×6 k-mesh for the density of states): 5.2 min on 16 vCPUs (Intel Xeon)."]}}